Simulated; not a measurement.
{"step": "cyclo[CH2CH2CH2CH2CH2CH2]* → cyclo[CH2CH2CH2CH2CH2CH]* + H*", "face": "Pt(111)", "about": "Part of a network of reactions for the thermal atomic layer deposition of Pt on itself. The slab was cut from the crystal at rev-vdW-DF2's lattice (a = 3.954 Å), and is 6.8 Å thick, with its lowest 50% of atoms held. In rev-vdW-DF2's tests of this slab with Cl, CO and an adatom, a finer k-mesh than the energies' moved an energy of adsorption by up to 0.02 eV (1.5%), a wider cell (where the site was the same) by 0.03 eV (1.7%), and more held layers by 0.04 eV (2.7%), where the percentages are of those energies' mean size.", "method": "Plane-wave PAW DFT in our DFT code. rev-vdW-DF2 made the structures and vibrations, from starts that learned potentials proposed, and r²SCAN+rVV10, optB88-vdW and RPBE are single points on those structures. optB88-vdW is close kin to rev-vdW-DF2, so their agreement shows little, and RPBE has no dispersion, so it binds large fragments too weakly. A star marks what is adsorbed. Each fragment is alone in its cell on a clean face, where a film that grows is crowded and rough. Energies are electronic, with no zero-point energy unless they say so. The slab is Pt76, with its lowest 38 atoms held, in a cell of 1.29 nm² by 25 Å, with a dipole correction. Its k-mesh is 2×2 shifted for structures and 3×3 shifted for energies, which are extrapolated from a Gaussian smearing of 0.2 eV. Each energy had a search for lower electronic states. rev-vdW-DF2's also tested for a magnet, and the other methods have spin only where it found one. Wavenumbers are with the slab held still, so by the reduced mass the stretch of a bond to one of its atoms is too low, by up to about half where that atom is much the lighter. Reactants and products are each at their lowest found, and apart, from runs that aren't among those timed here. Free molecules and solids were relaxed in rev-vdW-DF2 too, in cells and meshes of their own, and each method has one cutoff for them and the slab. Atoms count as bonded within 1.22 times the sum of their covalent radii plus 0.1 Å, and hollows of different stacking aren't told apart.", "search": "The learned potential PET-MAD began 18 scans and 40 guesses with the bonds half made, and refined the lowest, which it also tried at 24 other places. Another learned potential climbed from 32 copies of the lowest tops. DFT tried 3 of the lowest paths, and a lower one may exist. Moves between sites and conformers are taken to be faster than the step. One calculator jumped between all these structures, which is the likely cause of any warning on its trajectory's energy.", "known_errors": ["Against 15 barriers of small molecules on Ru, Rh, Ir and NiAl, derived from measurements (three are those of functionals that match molecular beams, one of them RPBE), the mean absolute error was 0.41 eV (46% of the mean size) in rev-vdW-DF2, 0.50 (55%) in r²SCAN+rVV10, 0.35 (39%) in optB88-vdW and 0.16 (18%) in RPBE. On average rev-vdW-DF2 put the 7 from the gas 0.56 eV (77%) too low, the 5 splittings on the surface 0.29 eV (31%) too low and the 3 recombinations 0.28 eV (22%) too high. In rev-vdW-DF2, 29 differences between them of over 0.2 eV (0.87 on average) were 58% off, and 86% had the right sign. So rev-vdW-DF2 missed our pass mark (0.2 eV and 25%, with differences under 50% off and 85% right in sign). RPBE met it. Trends between faces are barely tested. No measured case had a halogen, a precursor or a large ligand, or was on Mo or a silicide.", "A random 162 steps were searched again on PET-MAD alone, about three times as hard and from another seed. In rev-vdW-DF2 its top was over 0.1 eV lower (about 14% of a typical barrier) in 24, and that much higher in 11. Only 10 of the lower ones were converged saddles that lead to the products, and those were at most 0.5 eV lower.", "As a test of the program alone, VASP made r²SCAN+rVV10 single points on the same structures for 1099 steps of smaller fragments without spin. Its barriers differed from our DFT code's by a mean 0.004 eV (0.6% of their mean size), and by at most 0.03."], "outcome": "The top is a saddle that was converged on DFT's forces, with a negative curvature along its mode. DFT relaxations from its two sides gave the structures before and after it. Those could stop at 0.05 eV/Å, so either may be a shelf and no true minimum.", "top_above_the_reactants_eV": {"rev-vdW-DF2": 0.66, "r²SCAN+rVV10": 0.58, "optB88-vdW": 0.77, "RPBE": 0.92, "range": "0.34 eV, 46% of their mean size (0.19 eV without RPBE)"}, "top_above_the_free_molecule_eV": {"rev-vdW-DF2": -0.09, "r²SCAN+rVV10": -0.36, "optB88-vdW": -0.09, "RPBE": 1.25, "range": "1.61 eV, 360% of their mean size (0.27 eV without RPBE)", "signs": "differ, but only by RPBE's"}, "reaction_energy_eV": {"rev-vdW-DF2": -0.1, "r²SCAN+rVV10": -0.28, "optB88-vdW": 0.0, "RPBE": 0.27, "range": "0.55 eV, 338% of their mean size (0.28 eV without RPBE)", "signs": "differ, but only by RPBE's"}, "rates": {"about": "By transition-state theory, at kT/h over the highest in free energy of the top and the two sides, with no tunnelling, diffusion or count of equivalent paths. Where two fragments meet, a constant is per site, and is to be multiplied by both coverages. The adsorbate's atoms vibrate harmonically on a rigid slab, with imaginary modes and those under 50 cm⁻¹ raised to that, which understates the entropy of what is loosely bound.", "°C": [200, 300, 400], "forward": {"rev-vdW-DF2_zero_point_change_to_the_top_eV": -0.1, "rev-vdW-DF2_prefactor_over_the_top_at_300_°C_per_s": "4.5e+12", "log10_rate_constant_per_s": {"rev-vdW-DF2": [6.6, 7.7, 8.5], "r²SCAN+rVV10": [7.4, 8.4, 9.1], "optB88-vdW": [5.5, 6.8, 7.7], "RPBE": [3.9, 5.5, 6.6], "range": [3.5, 2.9, 2.5], "range_without_RPBE": [1.9, 1.6, 1.4]}}, "backward": {"rev-vdW-DF2_zero_point_change_to_the_top_eV": 0.04, "rev-vdW-DF2_prefactor_over_the_top_at_300_°C_per_s": "3.0e+13", "log10_rate_constant_per_s": {"rev-vdW-DF2": [4.8, 6.4, 7.5], "r²SCAN+rVV10": [3.8, 5.5, 6.8], "optB88-vdW": [4.8, 6.4, 7.5], "RPBE": [6.1, 7.4, 8.4], "range": [2.3, 1.9, 1.6], "range_without_RPBE": [1.0, 0.9, 0.7]}}, "from_the_gas": {"about": "Of an ideal gas that is trapped at every collision, and then either leaves or takes this step, on 15 sites a nm².", "collisions_per_site_and_s_at_10_Pa": [8800.0, 8000.0, 7400.0], "log10_chance_per_collision": {"rev-vdW-DF2": [-0.8, -1.1, -1.2], "r²SCAN+rVV10": [0.0, 0.0, -0.1], "optB88-vdW": [-0.9, -1.2, -1.3], "RPBE": [-15.1, -12.9, -11.3], "range": [15.1, 12.9, 11.2], "range_without_RPBE": [0.9, 1.2, 1.2]}}}, "in_rev-vdW-DF2": {"apart": {"cyclo[CH2CH2CH2CH2CH2CH2]*": "no bond to the slab", "cyclo[CH2CH2CH2CH2CH2CH]*": "C to 1 Pt", "H*": "H to 3 Pt"}, "along_the_path": {"before": {"eV_against_the_top_on_the_structures_mesh": -0.69, "parting_C13–H14_Å": 1.13, "bonded": "no bond to the slab"}, "top": {"eV_against_the_top_on_the_structures_mesh": 0.0, "parting_C13–H14_Å": 1.6, "bonded": "C to 1 Pt; H to 1 Pt"}, "after": {"eV_against_the_top_on_the_structures_mesh": -0.55, "parting_C13–H14_Å": 2.62, "bonded": "C to 1 Pt; H to 3 Pt"}}, "at_the_top": {"bonds_to_the_slab_Å": {"C13–Pt(s)": [2.32], "H14–Pt(s)": [1.62]}, "own_bonds_Å": {"C1–C4": 1.53, "C4–C7": 1.53, "C7–C10": 1.53, "C10–C13": 1.52, "C1–C16": 1.53, "C13–C16": 1.52}, "bader_charge_e": 0.25, "bader_charges_e": {"C1": 0.03, "C4": 0.05, "C7": 0.03, "C10": 0.04, "C13": -0.08, "C16": 0.04}, "work_function_eV": {"clean": 5.95, "with_it": 5.02}, "d_band_centre_of_the_bonded_atoms_when_clean_eV": -2.18, "largest_move_of_a_slab_atom_Å": 0.17, "wavenumbers_cm-1": "854i 40 44 73 104 104 204 284 317 407 419 454 458 608 748 782 817 840 851 884 951 1007 1016 1031 1059 1087 1089 1111 1199 1236 1238 1262 1298 1303 1310 1334 1334 1385 1395 1406 1412 1434 1959 2731 2743 2870 2875 2902 2907 2909 2969 2972 2974 2979", "structure_Å": "C1 0.00 0.00 3.38; H2 -0.42 0.86 3.93; H3 -0.53 -0.01 2.40; C4 -0.28 -1.31 4.13; H5 -1.37 -1.46 4.23; H6 0.12 -1.23 5.15; C7 0.36 -2.51 3.43; H8 -0.16 -2.69 2.45; H9 0.20 -3.44 4.01; C10 1.85 -2.31 3.16; H11 2.39 -2.28 4.13; H12 2.27 -3.15 2.59; C13 2.16 -0.99 2.47; H14 1.05 -1.23 1.35; H15 3.24 -0.84 2.37; C16 1.49 0.21 3.13; H17 1.67 1.13 2.54; H18 2.01 0.35 4.10; Pt(s) 2.11 -0.98 0.15"}}, "notes": ["In RPBE the reactant lies above the free molecule at this structure, so that method's rates here mean little.", "No barrier was sought between the gas and its adsorbed state."], "run_times": ["a search for a fragment's poses with the learned potential PET-MAD (94 atoms): 918 s on 16 vCPUs (Intel Xeon).", "a search for a step's saddles with the learned potential PET-MAD (94 atoms): 728 s on 16 vCPUs (AMD EPYC).", "rev-vdW-DF2 search for a saddle and its ends in our DFT code, with the learned potential PET-MAD choosing the steps (94 atoms): 3,423 s on 16 vCPUs (Intel Xeon).", "rev-vdW-DF2 relaxation of a slab in our DFT code (76 atoms): 85 s on 16 vCPUs (Intel Xeon).", "rev-vdW-DF2 single point on a slab in our DFT code, with a search for lower electronic states, 3 runs (76 to 94 atoms): 26 to 654 s each on 16 vCPUs (AMD EPYC).", "r²SCAN+rVV10 single point on a slab in our DFT code, with a search for lower electronic states, 2 runs (76 to 94 atoms): 201 to 348 s each on 16 vCPUs (AMD EPYC, Intel Xeon).", "optB88-vdW single point on a slab in our DFT code, with a search for lower electronic states, 2 runs (76 to 94 atoms): 106 to 107 s each on 16 vCPUs (AMD EPYC).", "RPBE single point on a slab in our DFT code, with a search for lower electronic states, 2 runs (76 to 94 atoms): 88 to 113 s each on 16 vCPUs (Intel Xeon).", "searches for saddles and their ends with a learned potential, and not DFT (94 atoms): 22 s on one shared H100.", "rev-vdW-DF2 force constants of an adsorbate by finite differences in our DFT code, 3 runs (94 atoms): 743 to 2,503 s each on 16 vCPUs (AMD EPYC, Intel Xeon)."]}